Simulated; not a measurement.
{"formula": "C18H17Cl2NO5", "space_group": "P1", "property": "effective masses", "method": {"name": "r²SCAN+rVV10 without spin–orbit coupling or phonons, as the bare bands' conductivity masses, averaged over each edge's carriers at 300 K", "program": "The DFT code and BoltzTraP2 26.3.1", "known_error": "We have no test on crystals of molecules or on bands as narrow as its electrons', whose masses depend strongly on the functional, and whose real carriers often hop as small polarons."}, "notes": ["A carrier's mass is the harmonic mean over directions.", "The distance to the next band is the least at one k-point, among the states within 0.1 eV of the edge.", "Values are capped at 50 mₑ. A heavier mass is only rough, and the interpolation's noise can make it far too light.", "Coordinates of k are in the reciprocal axes of the conventional cell."], "caution": "The crystal's structure or ground state is in some doubt; see the notes after the results.", "structure": {"cell": {"a": 4.815, "b": 6.432, "c": 14.66, "alpha": 89.31, "beta": 79.65, "gamma": 75.73}, "sites": [["C", "1a", 0, 0, 0], ["C", "1a", -0.0122, 0.1116, 0.1639], ["C", "1a", 0.0248, 0.0445, 0.2613], ["C", "1a", 0.0568, 0.9256, 0.0942], ["C", "1a", 0.0792, 0.4474, 0.8429], ["C", "1a", 0.1075, 0.2634, 0.7904], ["C", "1a", 0.2723, 0.4163, 0.4505], ["C", "1a", 0.3039, 0.5528, 0.5187], ["C", "1a", 0.4079, 0.4302, 0.3593], ["C", "1a", 0.4725, 0.6995, 0.4961], ["C", "1a", 0.5757, 0.5778, 0.3364], ["C", "1a", 0.6103, 0.7132, 0.4048], ["C", "1a", 0.6943, 0.6377, 0.7643], ["C", "1a", 0.7192, 0.4544, 0.712], ["C", "1a", 0.7938, 0.8712, 0.3834], ["C", "1a", 0.8334, 0.8362, 0.8841], ["C", "1a", 0.8713, 0.6344, 0.8302], ["C", "1a", 0.9245, 0.2699, 0.7268], ["H", "1a", -0.0343, 0.1882, 0.3071], ["H", "1a", 0.0076, 0.8071, 0.4028], ["H", "1a", 0.1602, 0.0842, 0.9671], ["H", "1a", 0.1376, 0.3036, 0.4679], ["H", "1a", 0.2186, 0.446, 0.8933], ["H", "1a", 0.2508, 0.958, 0.2632], ["H", "1a", 0.1908, 0.55, 0.5895], ["H", "1a", 0.2676, 0.1178, 0.7994], ["H", "1a", 0.382, 0.3265, 0.3053], ["H", "1a", 0.4962, 0.8058, 0.5495], ["H", "1a", 0.5371, 0.7842, 0.7542], ["H", "1a", 0.5843, 0.4525, 0.6607], ["H", "1a", 0.6792, 0.5893, 0.2651], ["H", "1a", 0.6907, 1.0216, 0.424], ["H", "1a", 0.7601, 0.1958, 0.1652], ["H", "1a", 0.7807, 0.105, 0.0069], ["H", "1a", 0.9204, 0.8188, 0.1218], ["O", "1a", 0.0226, 0.8154, 0.9423], ["O", "1a", 0.1276, 0.9112, 0.6886], ["O", "1a", 0.6532, 1.0012, 0.8758], ["O", "1a", 0.8304, 0.9127, 0.2871], ["O", "1a", 0.7703, 0.0759, 0.6227], ["N", "1a", -0.0574, 0.0722, 0.6753], ["Cl", "1a", 0.194, 0.3066, 0.1273], ["Cl", "1a", 0.4263, 0.7639, 0.0854]], "relaxed_in": "r²SCAN+rVV10", "starting_structure": "a measured one from the Crystallography Open Database"}, "values": {"electron_mass_mₑ": 3.2, "electron_masses_by_direction_mₑ": {"at 14° from b": 1.2, "at 18° from the normal to the bc plane": 7.8, "normal to the ab plane": "over 50"}, "electron_density_of_states_mass_mₑ": 4.3, "effective_density_of_conduction_states_at_300_K_per_cm3": 2.2e+20, "conduction_bottom_at": "zone-boundary point k = (0.5, 0, 0.5)", "distance_to_the_next_conduction_band_eV": 1.78, "hole_mass_mₑ": 2.0, "hole_masses_by_direction_mₑ": {"at 15° from a": 0.88, "at 15° from the normal to the ac plane": 3.0, "normal to the ab plane": "over 50"}, "hole_density_of_states_mass_mₑ": 2.8, "effective_density_of_valence_states_at_300_K_per_cm3": 1.2e+20, "valence_top_at": "zone-boundary point k = (0.5, 0, 0)", "distance_to_the_next_valence_band_eV": 0.63}, "ground_state": {"method": "r²SCAN+rVV10", "program": "dft", "energy_above_hull_meV_per_atom": 326, "magnetic_order": "none"}, "notes_on_the_results": {"notes": ["Electrons, whose edge lies at the zone-boundary point k = (0.5, 0, 0.5): 1.25 mₑ at 14° from b, 7.76 at 18° from the normal to the bc plane and 4900 normal to the ab plane, with a harmonic mean of 3.24. Their density-of-states mass, with all bands and valleys, is 4.26 mₑ. At the edge's own wavevector, the next band lies 1.91 eV higher. Among the states within 0.1 eV of the edge, that vertical distance falls to about 1.78 eV.", "The valence band comes within 0.02 eV of its top at the zone-boundary point k = (0.5, 0, 0.5) too.", "Holes, whose edge lies at the zone-boundary point k = (0.5, 0, 0): 0.88 mₑ at 15° from a, 2.97 at 15° from the normal to the ac plane and over 100000 normal to the ab plane, with a harmonic mean of 2.04. Their band comes within 0.02 eV of that edge at the zone-boundary point k = (0.5, 0, 0.5), where the gap counts as direct. Their density-of-states mass, with all bands and valleys, is 2.80 mₑ. At the edge's own wavevector, the next band lies 0.74 eV lower. Among the states within 0.1 eV of the edge, that vertical distance falls to about 0.63 eV.", "The remaining notes are on the crystal's structure and ground state.", "The crystal's relaxation moved far from the starting structure.", "Its volume ends 8% smaller than in the measured structure from which it began. The calculation leaves out thermal and zero-point expansion.", "In our tests on crystals of molecules, so narrow a gap in r²SCAN+rVV10 was typically 25 to 40% narrower than HSE06's, which may itself be too narrow."]}, "run_times": {"this_property": ["r²SCAN+rVV10 single point with band energies, 6 runs (43 atoms, 24 k-points): from 9 s (bands at 1 k-point) to 48 s (bands at 320 k-points) on 16 vCPUs (AMD EPYC), summing to 3.1 min.", "BoltzTraP2, band interpolation and Boltzmann transport (43 atoms, 2 bands, 530 irreducible k-points): 5 s on 4 vCPUs (Intel Xeon).", "Together these used 50 vCPU-minutes."]}}